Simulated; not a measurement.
{"formula": "Gd", "space_group": "P6_3/mmc", "property": "orbital make-up of the electronic states", "method": {"name": "r²SCAN, with Löwdin's projections of the states", "program": "our DFT code", "known_error": "In our tests on 61 crystals, our DFT code and VASP agreed within 0.05 eV on a centre and 1 point on a share nine times in ten, but another choice of orbitals often changes a share by 10 to 60% of itself, and typically moves a centre by 0.1 eV, or by 0.3 for an early metal's d and 0.7 for a metal's p."}, "notes": ["Our DFT code projects the states on free atoms' orbitals, made orthogonal by Löwdin's method, and our own script averages over energy, so counts and shares are approximate.", "A shell's centre is the mean energy of the middle 80% of its filled states, over all its element's atoms, and its marks are the means around their 10% and 90% points. Its count includes its share of the bonds, so a formally empty shell has one too.", "r²SCAN puts Gd's filled 4f states about 3 eV too high, and its empty ones too low.", "Energies are from the Fermi level, and states are counted down to −12 eV, or −17 for Gd 5d. A shell may have gaps between its marks, so its centre is a mean and needn't be a level. Weight in a distant band can pull a mark far out, and the centre too.", "Densities of states are of both spins, and are converged to about 5%, except beside narrow peaks and in dips. Those at the Fermi level are averaged over about 0.1 eV, so beside a steep edge they take in its tail.", "The rest of the states lies in shells that aren't named, such as most elements' outer s, or in no orbital, as between the atoms. Most metals' empty p shells aren't projected on, so their neighbours' counts and shares take in part of that weight.", "The d shell of Gd is wide enough to take in part of the neighbours' states, so its weight in the filled states and at the Fermi level can be too high.", "These states are calculated without spin–orbit coupling, which would split Gd 4f.", "The remaining notes are on the crystal's structure and ground state.", "r²SCAN can choose the wrong magnetic order in a metal."], "structure": {"cell": {"a": 3.639, "c": 5.908}, "sites": [["Gd", "2c", "1/3", "2/3", 0.25]], "relaxed_in": "r²SCAN", "starting_structure": "a measured one from the Crystallography Open Database"}, "values": {"filled_shells": {"Gd 5d": {"electrons_per_atom": 2.1, "centre_eV": -1.17, "lower_mark_eV": -2.4, "upper_mark_eV": -0.4}, "Gd 4f": {"electrons_per_atom": 7.0, "centre_eV": -5.77, "lower_mark_eV": -5.8, "upper_mark_eV": -5.7}}, "states_at_the_fermi_level_per_eV_per_atom": 0.55, "mean_states_per_eV_per_atom_in_ranges_from_the_fermi_level": {"−1.5 to 0 eV": 1.18, "−0.3 to 0 eV": 0.58, "0 to 0.3 eV": 0.72, "0 to 1.5 eV": 4.22}, "shares_at_the_fermi_level_percent": {"Gd 5d": 86, "Gd 4f": 2, "the rest": 12}, "states_at_the_fermi_level_per_eV_per_atom_of_its_element": {"Gd 5d": 0.47, "Gd 4f": 0.013}}, "ground_state": {"method": "r²SCAN", "program": "our DFT code", "energy_above_hull_meV_per_atom": 0, "magnetic_order": "ferromagnetic"}, "notes_on_the_results": {"notes": ["Within 1.5 eV of the Fermi level the density of states, per eV and atom and averaged over about 0.1 eV, is highest (17.42) at +1.45 eV. Within 1.5 eV of the Fermi level it is lowest (0.54) at −0.05 eV."]}, "run_times": {"this_property": ["Our DFT code, r²SCAN single point with density of states (2 atoms, 726 k-points, 4,851-point k-mesh for the density of states, spin-polarised): 29 s on 4 vCPUs (AMD EPYC)."]}}